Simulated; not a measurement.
{"formula": "CeIrSi2", "space_group": "Cmcm", "property": "magnetic ground state among collinear orders", "method": {"name": "r²SCAN", "program": "dft", "known_error": "On compounds of Ce, Yb and the actinides in our tests, it told rightly whether a magnet has a net moment or is an antiferromagnet in 29 of 41, and gave moments to 30 of 43 that have no magnetic order."}, "notes": ["The moments are spins alone, and a site's is that within a sphere whose radius is about 0.4 of its atom's shortest bond.", "r²SCAN leaves the 4f electron of trivalent Ce at the Fermi level, which can make an insulator a metal. A partly filled 4f shell has several states in r²SCAN, and a calculation can end in one that is up to 0.1 eV per atom above the lowest.", "r²SCAN can give a metal moments that are too large, or that the real one lacks, and can choose the wrong order.", "The moment on Ce is the spin alone, without the orbital moment, which opposes the spin and is usually larger."], "caution": "Some of these results are doubtful; see the notes after them.", "structure": {"cell": {"a": 4.221, "b": 16.814, "c": 4.188}, "sites": [["Ce", "4c", 0, 0.1068, 0.25], ["Ir", "4c", 0, 0.3222, 0.25], ["Si", "4c", 0, 0.4625, 0.25], ["Si", "4c", 0, 0.7503, 0.25]], "relaxed_in": "r²SCAN", "starting_structure": "a calculated one from the Materials Project"}, "values": {"magnetic_order": "antiferromagnetic", "kind_of_order_is_decided_in_this_method": true, "net_moment_μB_per_formula_unit": 0.0, "site_moments_μB": {"Ce": [0.67, -0.67]}, "list_of_orders": [{"order": "spins opposed in none of the Ce–Ce pairs at 4.14 Å, none at 4.22 Å and all at 5.67 Å", "energy_meV_per_magnetic_atom": -7.0}, {"order": "spins opposed in all of the Ce–Ce pairs at 4.14 Å, none at 4.22 Å and none at 5.67 Å", "energy_meV_per_magnetic_atom": -6.5}, {"order": "the ground state's order (spins opposed in all of the Ce–Ce pairs at 4.14 Å, none at 4.22 Å and all at 5.67 Å)", "energy_meV_per_magnetic_atom": -5.5}, {"order": "spins opposed in all of the Ce–Ce pairs at 4.14 Å, all at 4.22 Å and half at 5.67 Å", "energy_meV_per_magnetic_atom": -3.6}, {"order": "parallel spins", "energy_meV_per_magnetic_atom": 0}]}, "ground_state": {"method": "r²SCAN", "program": "dft", "energy_above_hull_meV_per_atom": 8}, "notes_on_the_results": {"notes": ["By their coarse meshes of k-points, the list's energies can be several meV off.", "Spins are opposed in all of the Ce–Ce pairs at 4.16 Å and in none at 4.19 Å. The spins form alternating (010) layers, 3.6 to 4.8 Å apart.", "No state is clearly lower than this one, of those found from nine collinear starts. The list's distances and energies, per Ce, are from rougher runs with fewer k-points, on the structure relaxed from parallel spins. With the two compared states relaxed and with the full k-points, this state lies 5.3 meV per Ce below parallel spins. The list leaves out further states, from −2.0 up.", "Its bands and formation energy have no values with spin–orbit coupling, since the run with it ended with other moments than the run without, which may or may not be the coupling's doing.", "The sizes of their spin moments in μB with the coupling, and in brackets without it, are: Ce 0.58 (0.66), net 0.61 (0.00) per formula unit."]}}